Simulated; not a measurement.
{"formula": "Au(SeO3)Cl", "space_group": "P-1", "property": "Mössbauer parameters", "of": {"nucleus": "197Au"}, "method": {"name": "r²SCAN+rVV10", "program": "dft", "known_error": "Those of linear gold(I) were 11 to 38% too small, and those of square-planar gold(III) up to 1.9 mm/s off, most of all where the measured one is near zero."}, "notes": ["Spin–orbit coupling is left out, which can move the gradients at and beside Au. In our tests it moved some heavy elements' by next to nothing, and Bi's in Bi₂Se₃ by over half.", "Where the asymmetry is near 1, the signs and Vzz's axis say little.", "The remaining notes are on the crystal's structure and ground state.", "In our tests on compounds of Rh, Ir, Pd, Pt or Au with oxygen or a halogen, the gap in r²SCAN+rVV10 was typically 30 to 50% narrower than HSE06's, which may itself be too wide."], "values": {"sites": {"Au1": {"isomer_shift_mm_per_s": null, "quadrupole_splitting_mm_per_s": -0.53, "Vzz_1e21_V_per_m2": -4.43, "asymmetry": 0.94, "Vzz_axis": "at 24° to its shortest bond (to O)"}, "Au2": {"isomer_shift_mm_per_s": null, "quadrupole_splitting_mm_per_s": 0.4, "Vzz_1e21_V_per_m2": 3.63, "asymmetry": 0.5, "Vzz_axis": "at 19° to its shortest bond (to O)"}, "Au3": {"isomer_shift_mm_per_s": null, "quadrupole_splitting_mm_per_s": -0.43, "Vzz_1e21_V_per_m2": -3.56, "asymmetry": 0.93, "Vzz_axis": "at 88° to its shortest bond (to O)"}}}, "structure": {"cell": {"a": 4.171, "b": 9.725, "c": 10.543, "alpha": 80.25, "beta": 87.65, "gamma": 86.92}, "sites": [["Au", "1a", 0, 0, 0], ["Au", "1b", 0, 0, 0.5], ["Au", "2i", 0.003, 0.5801, 0.1864], ["Se", "2i", 0.2212, 0.7134, 0.8982], ["Se", "2i", 0.3072, 0.1337, 0.7263], ["Cl", "2i", 0.2719, 0.1992, 0.432], ["Cl", "2i", 0.357, 0.497, 0.654], ["O", "2i", 0.0288, 0.7628, 0.2457], ["O", "2i", 0.0864, 0.0043, 0.6831], ["O", "2i", 0.0695, 0.3982, 0.1261], ["O", "2i", 0.0886, 0.1706, 0.0699], ["O", "2i", 0.3447, 0.6468, 0.0502], ["O", "2i", 0.3766, 0.0459, 0.8788]], "relaxed_in": "r²SCAN+rVV10", "starting_structure": "a measured one from the Crystallography Open Database"}, "ground_state": {"method": "r²SCAN+rVV10", "program": "dft", "energy_above_hull_meV_per_atom": 0, "magnetic_order": "none"}, "notes_on_the_results": {"notes": ["The parameters are for atoms at rest. Velocities are for the γ ray of 77.3 keV. The splitting has the sign of eQVzz, for the ground level's tabulated quadrupole moment Q of +547 mb (Stone, IAEA, INDC(NDS)-0833, 2021). A site's number counts its element's sites in the structure's order.", "At Au1 the isomer shift comes out as +0.13 mm/s.", "At Au2 the isomer shift comes out as +0.68 mm/s.", "At Au3 the isomer shift comes out as +0.21 mm/s.", "By Löwdin's projections in the DFT code, Au1's d orbitals hold 8.98 electrons, and dxy + dx²−y² − (dxz + dyz)/2 − dz² is +0.19, with z along the axis of Vzz; Au2's d orbitals hold 9.10 electrons, and dxy + dx²−y² − (dxz + dyz)/2 − dz² is +0.35, with z along the axis of Vzz; Au3's d orbitals hold 9.04 electrons, and dxy + dx²−y² − (dxz + dyz)/2 − dz² is −0.49, with z along the axis of Vzz. These counts move charge from anions to cations, so they compare only between sites with like neighbours, and to about 0.03 electron. A positive imbalance makes Vzz more positive, but uneven p orbitals, which aren't counted, often outweigh it.", "The isomer shift is against a source in Pt, from the density at the nucleus by a straight line that is fitted to the measured shifts of 12 sites. It misses those by nearly a fifth of their range, so the shift isn't given as a value."]}, "run_times": {"this_property": ["r²SCAN+rVV10 single point with electric field gradients (24 atoms, 96 k-points): 3.1 min on 4 vCPUs (Intel Xeon).", "r²SCAN+rVV10 single point (24 atoms, 96 k-points): 57 s on 16 vCPUs (AMD EPYC).", "Together these used 28 vCPU-minutes."]}}